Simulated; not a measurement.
{"formula": "Ca7Cu17O24", "space_group": "Pm", "property": "magnetic ground state among collinear orders", "method": {"name": "r²SCAN", "program": "dft", "known_error": "On insulators without a U in our tests, it told rightly whether a magnet has a net moment or is an antiferromagnet in 124 of 135, missed measured ordered moments by 0.4 μB on average, and gave an order to 9 of 22 that really have none. Its competing phases and elements may have used any of our builds. Put on one zero, their energies agreed within 0.13 meV per atom in nine of ten, but about one magnetic run in fifty ended in another state."}, "notes": ["The moments are spins alone, and a site's is that within a sphere whose radius is about 0.4 of its atom's shortest bond.", "A label such as Cu3 counts that element's sites, in the structure's order."], "caution": "Some of these results are doubtful; see the notes after them.", "values": {"magnetic_order": "ferrimagnetic", "kind_of_order_is_decided_in_this_method": true, "net_moment_μB_per_formula_unit": 1.0, "magnetisation_T": 0.02, "site_moments_μB": {"Cu3": 0.61, "Cu1": -0.5, "Cu2": 0.51, "Cu4": -0.48, "Cu5": 0.49, "Cu6": [0.52, -0.52], "Cu9": [0.55, -0.55], "Cu8": [0.52, -0.52], "Cu7": [0.52, -0.52], "Cu10": 0.51, "Cu11": -0.51, "O3": -0.05, "O2": 0.06, "O6": 0.15, "O8": [0.1, -0.1], "O7": [0.18, -0.05], "O10": [0.07, 0.04], "O9": -0.05, "O12": [0.07, -0.07], "O14": [0.06, -0.06], "O11": [0.06, -0.06], "O13": [0.06, -0.06]}}, "structure": {"cell": {"a": 3.529, "b": 16.149, "c": 10.04, "beta": 91.29}, "sites": [["Ca", "1a", 0, 0, 0], ["Ca", "2c", 0.0186, 0.2524, 0.9991], ["Ca", "2c", 0.2539, 0.1273, 0.5011], ["Ca", "2c", 0.2842, 0.3768, 0.5037], ["Cu", "1a", 0.7609, 0, 0.3365], ["Cu", "1a", 0.7676, 0, 0.6669], ["Cu", "1b", 0.1174, 0.5, 0.9992], ["Cu", "1b", 0.7606, 0.5, 0.3318], ["Cu", "1b", 0.8321, 0.5, 0.678], ["Cu", "2c", 0.4892, 0.3781, 0.1613], ["Cu", "2c", 0.4966, 0.1261, 0.8346], ["Cu", "2c", 0.5029, 0.1261, 0.1634], ["Cu", "2c", 0.5318, 0.3805, 0.8447], ["Cu", "2c", 0.7631, 0.2526, 0.3332], ["Cu", "2c", 0.7731, 0.2525, 0.671], ["O", "1a", 0.0079, 0, 0.5028], ["O", "1a", 0.5226, 0, 0.8319], ["O", "1a", 0.5311, 0, 0.1659], ["O", "1b", 0.0003, 0.5, 0.5023], ["O", "1b", 0.4747, 0.5, 0.1673], ["O", "1b", 0.6954, 0.5, 0.8592], ["O", "2c", 0.2169, 0.3847, 0.9963], ["O", "2c", 0.2527, 0.1251, 0.9977], ["O", "2c", 0.5266, 0.2534, 0.837], ["O", "2c", 0.5389, 0.253, 0.1602], ["O", "2c", 0.7282, 0.127, 0.3352], ["O", "2c", 0.7339, 0.3769, 0.3313], ["O", "2c", 0.7369, 0.1269, 0.6688], ["O", "2c", 0.7693, 0.3769, 0.6764], ["O", "2c", 0.9942, 0.2536, 0.5028]], "relaxed_in": "r²SCAN", "starting_structure": "a calculated one from the Materials Project"}, "ground_state": {"method": "r²SCAN", "program": "dft", "energy_above_hull_meV_per_atom": 48}, "notes_on_the_results": {"notes": ["By their coarse meshes of k-points, the list's energies can be several meV off.", "The crystal's relaxation began in space group Pmm2 with 48 atoms in the primitive cell, and didn't keep that symmetry.", "Spins are opposed in half of the Cu4–Cu6 pairs at 2.77 Å and in none of the Cu5–Cu9 pairs at 2.77 Å. The pairs that O bridges at over 140° are Cu–O–Cu at 3.86 to 4.12 Å (146 to 177°), all opposed; and Cu–O–Cu at 4.14 Å (140°), all parallel.", "This is the lowest state found from 88 collinear starts. The list's distances and energies, per Cu, are from rougher runs with fewer k-points, on one structure from earlier in the search, far from the final one. With the two compared states relaxed and with the full k-points, this state lies 35 meV per Cu below the state that parallel spins led to. The order that is lowest in the list ends 6.7 meV per Cu above this one. Some spins of a parallel start turned over by themselves, so there is no relaxed parallel state to compare with. The list leaves out further states, from −53 up. In the list, the state at 0 is a metal.", "By our own fit to the orders' energies, the couplings compete. So a non-collinear order, which this search leaves out, may be lower on the undistorted crystal, although this order's distortion can make up for that.", "Without a U, the gap in r²SCAN of a compound with moments on an open d shell can be several times too narrow."]}}